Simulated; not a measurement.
{"formula": "BaSc2F8", "space_group": "C2", "property": "relaxed structure and formation energy", "method": {"name": "r²SCAN", "program": "dft", "known_error": "On oxides and halides in our tests, it missed measured formation enthalpies by 0.07 eV per atom and volumes by 1% on average. Its competing phases and elements may have used any of our builds. Put on one zero, their energies agreed within 0.13 meV per atom in nine of ten, but about one magnetic run in fifty ended in another state."}, "notes": ["A learned potential took the relaxation's first steps, and DFT finished it. No distortion of lower symmetry was looked for, except any that an order of spins or orbitals brings, so the crystal may be unstable against one.", "The hull is built from a list of measured and predicted phases of these elements, in the same method. Most of those were relaxed by a learned potential and then loosely by DFT, which in a few left the potential's cell as it was.", "In our tests the cohesive energies of 22 transition metals missed by 0.4 eV per atom on average, and a compound carries its elements' errors in proportion.", "A label such as F1 counts that element's sites, in the structure's order.", "The formation energy is relative to bcc Ba, hcp Sc (ferromagnetic in r²SCAN, unlike the real metal; the moments lower that metal by about 40 meV per Sc atom) and F₂ molecules.", "The gap of a halide in r²SCAN is typically 25 to 35% too narrow, by our tests."], "structure": {"cell": {"a": 14.132, "b": 4.801, "c": 4.908, "beta": 100.45}, "sites": [["Ba", "2a", 0, 0, 0], ["Sc", "4c", 0.1909, 0.6351, 0.7115], ["F", "4c", 0.0836, 0.4651, 0.8593], ["F", "4c", 0.0965, 0.8905, 0.5067], ["F", "4c", 0.2002, 0.3684, 0.4047], ["F", "4c", 0.2013, 0.9147, 0.0374]], "relaxed_in": "r²SCAN", "before_relaxation": {"source": "a calculated one from the Alexandria database", "space_group": "C2", "cell": {"a": 14.287, "b": 4.882, "c": 4.995, "beta": 100.78}, "sites": [["Ba", "2a", 0, 0, 0], ["Sc", "4c", 0.191, 0.6279, 0.7115], ["F", "4c", 0.0845, 0.459, 0.8584], ["F", "4c", 0.0961, 0.8738, 0.4977], ["F", "4c", 0.201, 0.3559, 0.4141], ["F", "4c", 0.2012, 0.9145, 0.0282]]}}, "values": {"formation_energy_eV_per_atom": -4.244, "energy_above_hull_meV_per_atom": 23, "cohesive_energy_eV_per_atom": 5.8, "band_gap_eV": 7.08, "gap_is_direct": false, "least_direct_gap_eV": 7.1, "density_g_per_cm3": 3.85, "volume_Å3_per_atom": 14.88, "magnetic_order": "none", "dimensions_of_bonding": 3, "is_polar": true, "nearest_neighbours_Å": {"Sc–F": 1.95, "Ba–F": 2.66}, "neighbours": {"Ba": "10 F at 2.66 to 3.03 Å [2 more F at 3.61 Å]", "Sc": "6 F at 1.95 to 2.07 Å [ScF₆ octahedron, angles 85 to 100°]", "F1": "1 Sc at 1.97 Å and 2 Ba at 2.67 and 2.96 Å", "F2": "1 Sc at 1.95 Å and 2 Ba at 2.66 and 3.03 Å", "F3": "2 Sc at 2.00 and 2.07 Å (135° apart)", "F4": "2 Sc at 2.07 Å (137° apart) and 1 Ba at 2.85 Å"}, "shortest_distances_of_other_pairs_Å": {"Ba–Sc": 3.71, "Sc–Sc": 3.76}, "lowest_mixture_of_other_formulas": [{"formula": "Ba3Sc2F12", "space_group": "P4/mbm", "share_of_atoms": 0.515, "formation_energy_eV_per_atom": -4.279, "structure_is_by_analogy": true}, {"formula": "ScF3", "space_group": "Pm-3m", "share_of_atoms": 0.485, "formation_energy_eV_per_atom": -4.256, "structure_is_from": "the Materials Project"}], "energy_above_that_mixture_meV_per_atom": 23}, "notes_on_the_results": {"notes": ["Through its 10 F, Ba shares faces with 2 Sc, edges with 4 Ba, and corners with 6 Sc. Through its 6 F, Sc shares a face with 1 Ba, and corners with 3 Ba and 4 Sc (Sc–F–Sc 135 to 137°).", "Another structure of this formula, one built by analogy with a form of BaY₂F₈, in space group C2/m, lies 7 meV per atom below the crystal. That structure has a formation energy of −4.252 eV per atom and 12.3 Å³ per atom, and is listed with 11 atoms in its primitive cell. On its own mesh of k-points, that structure's gap is 6.2 eV in r²SCAN.", "The relaxed crystal is itself among the listed phases, one from Alexandria.", "No moments survive from a start with parallel spins.", "The band gap is indirect, from the zone-boundary point k = (0, 0, 0.5) to a point near k = (1, 0, −0.35). The least direct gap lies at a point near k = (0.15, 0, 0.35). Here k is in the reciprocal axes of the conventional cell."]}, "run_times": {"relaxation_and_ground_state": ["The learned potential PET-MAD, first guess at the structure, which DFT may not use (11 atoms): 15 s on 4 vCPUs (AMD EPYC).", "r²SCAN single point, 2 runs (11 atoms): 10 s (60 k-points, spin-polarised) and 17 s (240 k-points) on 4 vCPUs.", "r²SCAN relaxation (11 atoms, 60 k-points, 5 steps): 7 s on 16 vCPUs (Intel Xeon).", "r²SCAN single point with band energies (11 atoms, 60 k-points, bands at 115 k-points): 7 s on 16 vCPUs (AMD EPYC).", "r²SCAN single point with band energies, 2 runs (11 atoms, 60 k-points): 17 s (bands at 10 k-points) and 18 s (bands at 35 k-points) on 4 vCPUs (Intel Xeon).", "Together these used 8.9 vCPU-minutes."]}}